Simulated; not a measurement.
{"formula": "Ba2Sn2Ge", "space_group": "C2/m", "property": "electric field gradients and quadrupole couplings", "method": {"name": "r²SCAN", "program": "dft", "known_error": "In our tests on 74 crystals, 83 quadrupole couplings of various elements lay typically 10% from the measured ones, and within 25% four times in five, though small ones can be far off."}, "notes": ["The gradients are for atoms at rest. Vzz is the tensor's principal value of largest size. A coupling is the size of eQVzz/h, for the isotope's tabulated quadrupole moment Q (Stone, IAEA, INDC(NDS)-0833, 2021). A site's number counts its element's sites in the structure's order.", "Spin–orbit coupling is left out, which can move the gradients at and beside Sn. In our tests it moved some heavy elements' by next to nothing, and Bi's in Bi₂Se₃ by over half."], "caution": "Some of these results are doubtful; see the notes after them.", "structure": {"cell": {"a": 12.808, "b": 5.184, "c": 11.587, "beta": 116.84}, "sites": [["Ba", "4i", 0.0069, 0, 0.165], ["Ba", "4i", 0.1818, 0, 0.6127], ["Sn", "4i", 0.3073, 0, 0.9429], ["Sn", "4i", 0.4755, 0, 0.6152], ["Ge", "4i", 0.2913, 0, 0.1732]], "relaxed_in": "r²SCAN", "starting_structure": "a calculated one from the Alexandria database"}, "values": {"sites": {"Ba1": {"Vzz_1e21_V_per_m2": 6.82, "asymmetry": 0.45, "Vzz_axis": "at 48° to its shortest bond (to Sn)", "isotope": "137Ba", "quadrupole_coupling_size_MHz": 38.9, "highest_NQR_line_MHz": 20.1}, "Ba2": {"Vzz_1e21_V_per_m2": -2.36, "asymmetry": 0.13, "Vzz_axis": "towards a neighbouring Sn", "isotope": "137Ba", "quadrupole_coupling_size_MHz": 13.5, "highest_NQR_line_MHz": 6.75}, "Sn1": {"Vzz_1e21_V_per_m2": -19.6, "asymmetry": 0.87}, "Sn2": {"Vzz_1e21_V_per_m2": -23.1, "asymmetry": 0.47}, "Ge": {"Vzz_1e21_V_per_m2": -6.54, "asymmetry": 0.15, "isotope": "73Ge", "quadrupole_coupling_size_MHz": 31.0, "highest_NQR_line_MHz": 5.16}}}, "ground_state": {"method": "r²SCAN", "program": "dft", "energy_above_hull_meV_per_atom": 114, "magnetic_order": "none"}, "notes_on_the_results": {"notes": ["At Sn1, Sn2 and Ge, a coarser mesh of k-points may change the gradient by up to a quarter, or by 0.04 × 10²¹ V/m² where it is small.", "Where the asymmetry is near 1, Vzz's sign and axis say little."]}, "run_times": {"this_property": ["r²SCAN single point with electric field gradients, 2 runs (10 atoms): 19 s (540 k-points) and 32 s (1,200 k-points) on 16 vCPUs (AMD EPYC)."]}}